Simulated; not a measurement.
{"step": "HCOOH* → HCOO* + H*", "face": "Mo(110)", "about": "Part of a network of reactions for the thermal atomic layer deposition of Mo on itself. The slab was cut from the crystal at rev-vdW-DF2's lattice (a = 3.149 Å), and is 6.7 Å thick, with its lowest 50% of atoms held. In rev-vdW-DF2's tests of this slab with Cl, CO and an adatom, a finer k-mesh than the energies' moved an energy of adsorption by up to 0.03 eV (1.5%), a wider cell (where the site was the same) by 0.02 eV (0.8%), and more held layers by 0.02 eV (0.9%), where the percentages are of those energies' mean size. ", "method": "Plane-wave PAW DFT in our DFT code. rev-vdW-DF2 made the structures and vibrations, from starts that learned potentials proposed, and r²SCAN+rVV10, optB88-vdW and RPBE are single points on those structures. optB88-vdW is close kin to rev-vdW-DF2, so their agreement shows little, and RPBE has no dispersion, so it binds large fragments too weakly. A star marks what is adsorbed. Each fragment is alone in its cell on a clean face, where a film that grows is crowded and rough. Energies are electronic, with no zero-point energy unless they say so. The slab is Mo64, with its lowest 32 atoms held, in a cell of 1.12 nm² by 22.5 Å, with a dipole correction. Its k-mesh is 2×2 shifted for structures and 3×3 for energies, which are extrapolated from a Gaussian smearing of 0.2 eV. Each energy had a search for lower electronic states. rev-vdW-DF2's also tested for a magnet, and the other methods have spin only where it found one. Wavenumbers are with the slab held still, so by the reduced mass the stretch of a bond to one of its atoms is too low, by up to about half where that atom is much the lighter. Reactants and products are each at their lowest found, and apart, from runs that aren't among those timed here. Free molecules and solids were relaxed in rev-vdW-DF2 too, in cells and meshes of their own, and each method has one cutoff for them and the slab. Atoms count as bonded within 1.22 times the sum of their covalent radii plus 0.1 Å, and hollows of different stacking aren't told apart.", "search": "The learned potential PET-MAD began 18 scans and 40 guesses with the bonds half made, and refined the lowest, which it also tried at 24 other places. Another learned potential climbed from 32 copies of the lowest tops. DFT tried 4 of the lowest paths, and a lower one may exist. Moves between sites and conformers are taken to be faster than the step. One calculator jumped between all these structures, which is the likely cause of any warning on its trajectory's energy.", "known_errors": ["Against 15 barriers of small molecules on Ru, Rh, Ir and NiAl, derived from measurements (three are those of functionals that match molecular beams, one of them RPBE), the mean absolute error was 0.41 eV (46% of the mean size) in rev-vdW-DF2, 0.50 (55%) in r²SCAN+rVV10, 0.35 (39%) in optB88-vdW and 0.16 (18%) in RPBE. On average rev-vdW-DF2 put the 7 from the gas 0.56 eV (77%) too low, the 5 splittings on the surface 0.29 eV (31%) too low and the 3 recombinations 0.28 eV (22%) too high. In rev-vdW-DF2, 29 differences between them of over 0.2 eV (0.87 on average) were 58% off, and 86% had the right sign. So rev-vdW-DF2 missed our pass mark (0.2 eV and 25%, with differences under 50% off and 85% right in sign). RPBE met it. Trends between faces are barely tested. No measured case had a halogen, a precursor or a large ligand, or was on Mo or a silicide.", "A random 162 steps were searched again on PET-MAD alone, about three times as hard and from another seed. In rev-vdW-DF2 its top was over 0.1 eV lower (about 14% of a typical barrier) in 24, and that much higher in 11. Only 10 of the lower ones were converged saddles that lead to the products, and those were at most 0.5 eV lower.", "As a test of the program alone, VASP made r²SCAN+rVV10 single points on the same structures for 1099 steps of smaller fragments without spin. Its barriers differed from our DFT code's by a mean 0.004 eV (0.6% of their mean size), and by at most 0.03."], "outcome": "The top is a saddle that was converged on DFT's forces, with a negative curvature along its mode. DFT relaxations from its two sides gave the structures before and after it. Those could stop at 0.05 eV/Å, so either may be a shelf and no true minimum.", "top_above_the_reactants_eV": {"rev-vdW-DF2": 0.6, "r²SCAN+rVV10": 0.62, "optB88-vdW": 0.68, "RPBE": 0.6, "range": "0.08 eV, 13% of their mean size (0.08 eV without RPBE)"}, "top_above_the_free_molecule_eV": {"rev-vdW-DF2": -1.09, "r²SCAN+rVV10": -1.32, "optB88-vdW": -1.04, "RPBE": -0.07, "range": "1.25 eV, 142% of their mean size (0.28 eV without RPBE)", "signs": "agree"}, "reaction_energy_eV": {"rev-vdW-DF2": -1.14, "r²SCAN+rVV10": -1.24, "optB88-vdW": -1.11, "RPBE": -1.06, "range": "0.18 eV, 16% of their mean size (0.13 eV without RPBE)", "signs": "agree"}, "rates": {"about": "By transition-state theory, at kT/h over the highest in free energy of the top and the two sides, with no tunnelling, diffusion or count of equivalent paths. Where two fragments meet, a constant is per site, and is to be multiplied by both coverages. The adsorbate's atoms vibrate harmonically on a rigid slab, with imaginary modes and those under 50 cm⁻¹ raised to that, which understates the entropy of what is loosely bound.", "°C": [200, 300, 400], "forward": {"rev-vdW-DF2_zero_point_change_to_the_top_eV": -0.19, "rev-vdW-DF2_prefactor_over_the_top_at_300_°C_per_s": "8.9e+12", "log10_rate_constant_per_s": {"rev-vdW-DF2": [8.5, 9.3, 9.9], "r²SCAN+rVV10": [8.3, 9.1, 9.8], "optB88-vdW": [7.6, 8.6, 9.3], "RPBE": [8.5, 9.3, 9.9], "range": [0.9, 0.7, 0.6], "range_without_RPBE": [0.9, 0.7, 0.6]}}, "backward": {"rev-vdW-DF2_zero_point_change_to_the_top_eV": -0.06, "rev-vdW-DF2_prefactor_over_the_top_at_300_°C_per_s": "1.5e+13", "log10_rate_constant_per_s": {"rev-vdW-DF2": [-4.7, -1.6, 0.7], "r²SCAN+rVV10": [-6.0, -2.6, -0.2], "optB88-vdW": [-5.3, -2.0, 0.3], "RPBE": [-3.9, -0.9, 1.3], "range": [2.1, 1.7, 1.5], "range_without_RPBE": [1.3, 1.0, 0.9]}}, "from_the_gas": {"about": "Of an ideal gas that is trapped at every collision, and then either leaves or takes this step, on 15 sites a nm².", "collisions_per_site_and_s_at_10_Pa": [12000.0, 11000.0, 10000.0], "log10_chance_per_collision": {"rev-vdW-DF2": [0.0, 0.0, 0.0], "r²SCAN+rVV10": [0.0, 0.0, 0.0], "optB88-vdW": [0.0, 0.0, 0.0], "RPBE": [-2.5, -2.8, -3.0], "range": [2.5, 2.8, 3.0], "range_without_RPBE": [0.0, 0.0, 0.0]}}}, "in_rev-vdW-DF2": {"apart": {"HCOOH*": "O to 2 Mo; C to 1 Mo; O to 1 Mo", "H*": "H to 3 Mo", "HCOO*": "O to 2 Mo (×2); C to 2 Mo"}, "along_the_path": {"before": {"eV_against_the_top_on_the_structures_mesh": -0.44, "parting_O4–H5_Å": 0.98, "bonded": "O to 2 Mo; C to 3 Mo; O to 1 Mo"}, "top": {"eV_against_the_top_on_the_structures_mesh": 0.0, "parting_O4–H5_Å": 1.27, "bonded": "O to 2 Mo; C to 2 Mo; O to 1 Mo; H to 1 Mo"}, "after": {"eV_against_the_top_on_the_structures_mesh": -1.54, "parting_O4–H5_Å": 2.83, "bonded": "O to 2 Mo; C to 2 Mo; O to 1 Mo; H to 3 Mo"}}, "at_the_top": {"bonds_to_the_slab_Å": {"O1–Mo(s)": [2.1, 2.22], "C2–Mo(s)": [2.33, 2.63], "O4–Mo(s)": [2.15], "H5–Mo(s)": [2.11]}, "own_bonds_Å": {"O1–C2": 1.4, "C2–H3": 1.1, "C2–O4": 1.39}, "bader_charge_e": -1.17, "bader_charges_e": {"O1": -1.08, "C2": 0.71, "H3": 0.08, "O4": -0.99, "H5": 0.11}, "work_function_eV": {"clean": 4.84, "with_it": 4.78}, "d_band_centre_of_the_bonded_atoms_when_clean_eV": -0.21, "largest_move_of_a_slab_atom_Å": 0.19, "wavenumbers_cm-1": "1339i 134 156 241 313 368 452 612 813 844 1008 1052 1089 1240 2980", "structure_Å": "O1 0.00 0.00 1.67; C2 0.27 -1.35 1.92; H3 1.02 -1.51 2.71; O4 -0.88 -2.08 2.17; H5 -1.80 -1.57 1.46; Mo(s) -1.52 0.24 0.07; Mo(s) 1.30 0.17 0.03; Mo(s) -0.54 -2.57 0.10"}}, "notes": ["No barrier was sought between the gas and its adsorbed state."], "run_times": ["a search for a fragment's poses with the learned potential PET-MAD (69 atoms): 295 s on 16 vCPUs (AMD EPYC).", "a search for a step's saddles with the learned potential PET-MAD (69 atoms): 692 s on 16 vCPUs (AMD EPYC).", "rev-vdW-DF2 search for a saddle and its ends in our DFT code, with the learned potential PET-MAD choosing the steps, 2 runs (69 atoms): 604 to 1,503 s each on 16 vCPUs (AMD EPYC).", "rev-vdW-DF2 relaxation of a slab in our DFT code (64 atoms): 29 s on 16 vCPUs (AMD EPYC).", "rev-vdW-DF2 single point on a slab in our DFT code, with a search for lower electronic states, 3 runs (64 to 69 atoms): 19 to 340 s each on 16 vCPUs (AMD EPYC).", "r²SCAN+rVV10 single point on a slab in our DFT code, with a search for lower electronic states, 2 runs (64 to 69 atoms): 123 to 147 s each on 16 vCPUs (AMD EPYC).", "optB88-vdW single point on a slab in our DFT code, with a search for lower electronic states, 2 runs (64 to 69 atoms): 37 to 58 s each on 16 vCPUs (AMD EPYC).", "RPBE single point on a slab in our DFT code, with a search for lower electronic states, 2 runs (64 to 69 atoms): 32 to 47 s each on 16 vCPUs (AMD EPYC).", "searches for saddles and their ends with a learned potential, and not DFT (69 atoms): 15 s on one shared H100.", "rev-vdW-DF2 force constants of an adsorbate by finite differences in our DFT code (69 atoms): 522 s on 16 vCPUs (AMD EPYC)."]}